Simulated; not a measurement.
{"formula": "MgB2C2", "space_group": "Pnnm", "property": "Raman spectrum", "method": {"name": "harmonic modes at Γ, from force constants, Born charges and Raman tensors by perturbation theory in r²SCAN, with Placzek's formula for a powder's areas at 532 nm and 300 K, off resonance", "program": "The DFT code, with our own scripts for the modes, their symmetries and their areas", "known_error": "In our tests on 40 insulators, half of 110 measured Raman lines were met within 1.4%, and nine in ten within 7%; the line of largest area was the one that is measured strongest in 8 of 10 crystals (whose spectra we took from memory), and no efficiency was set against a measured one."}, "notes": ["Strongest means of largest area. Widths aren't calculated, and a narrow line may stand taller.", "Only a few kinds of bond are examined in naming a mode's motion, so it may also stretch others.", "The remaining notes are on the crystal's structure and ground state.", "The gap in r²SCAN is typically 20 to 30% too narrow, by our tests."], "caution": "Some of these results are doubtful; see the notes after them.", "values": {"lines_allowed_by_symmetry": 12, "strongest_line_cm-1": 408, "strongest_line_percent_of_area": 37, "strongest_line_efficiency_1e-9_per_cm_per_sr": 4500, "total_efficiency_1e-9_per_cm_per_sr": 12000, "lines": [{"frequency_cm-1": 152, "symmetry": "Ag", "area_percent_of_strongest": 3, "kinetic_energy_and_motion": "C 51%, B 49%"}, {"frequency_cm-1": 188, "symmetry": "B2g", "area_percent_of_strongest": "<1", "kinetic_energy_and_motion": "C 52%, B 48%"}, {"frequency_cm-1": 322, "symmetry": "B1g", "area_percent_of_strongest": "<1", "kinetic_energy_and_motion": "C 53%, B 47%"}, {"frequency_cm-1": 408, "symmetry": "Ag", "area_percent_of_strongest": 100, "kinetic_energy_and_motion": "C 89%"}, {"frequency_cm-1": 529, "symmetry": "B3g", "area_percent_of_strongest": "<1", "kinetic_energy_and_motion": "B 55%, C 45%"}, {"frequency_cm-1": 700, "symmetry": "Ag", "area_percent_of_strongest": 23, "kinetic_energy_and_motion": "B 84%, C 16%"}, {"frequency_cm-1": 804, "symmetry": "B1g", "area_percent_of_strongest": "<1", "kinetic_energy_and_motion": "B 57%, C 43%"}, {"frequency_cm-1": 1025, "symmetry": "B1g", "area_percent_of_strongest": "<1", "kinetic_energy_and_motion": "C 99%; stretches B–C"}, {"frequency_cm-1": 1034, "symmetry": "B3g", "area_percent_of_strongest": "<1", "kinetic_energy_and_motion": "C 55%, B 45%; stretches B–C"}, {"frequency_cm-1": 1062, "symmetry": "B1g", "area_percent_of_strongest": "<1", "kinetic_energy_and_motion": "B 95%; stretches B–C"}, {"frequency_cm-1": 1142, "symmetry": "B2g", "area_percent_of_strongest": 73, "kinetic_energy_and_motion": "B 52%, C 48%; stretches B–C"}, {"frequency_cm-1": 1164, "symmetry": "Ag", "area_percent_of_strongest": 68, "kinetic_energy_and_motion": "B 56%, C 44%; stretches B–C"}], "optical_modes_by_where_symmetry_allows_them": {"Raman": "4Ag + 4B1g + 2B2g + 2B3g", "infrared": "2B1u + 5B2u + 5B3u", "neither Raman nor infrared": "3Au"}, "mean_electronic_permittivity": 7.71}, "structure": {"cell": {"a": 4.616, "b": 7.204, "c": 2.766}, "sites": [["Mg", "2a", 0, 0, 0], ["B", "4g", 0.3819, 0.23, 0], ["C", "4g", 0.2869, 0.7205, 0]], "relaxed_in": "r²SCAN", "starting_structure": "a calculated one from the Materials Project"}, "ground_state": {"method": "r²SCAN", "program": "dft", "energy_above_hull_meV_per_atom": 0, "magnetic_order": "none"}, "notes_on_the_results": {"notes": ["The line at 1142 cm⁻¹ is 73% as strong as the strongest, so the calculation's error could make them change places.", "In the vibration at 408 cm⁻¹, with the largest move of an atom taken as 0.1 Å, the first-order changes of length include +0.01 to +0.02 Å for B–C (1.57 to 1.59 Å long) and −0.07 to +0.09 Å for Mg–C (2.32 to 2.41 Å long, and changing most at 2.41).", "With a least direct gap of only 2.07 eV in r²SCAN, the Raman strengths are rough, and in our test a gap of 1.2 eV gave ZnO the wrong strongest line. They grow fast as a gap narrows, so any error in the gap shows in them, and a laser of 2.33 eV that is near the real gap, or above it, gives other strengths, by resonance.", "A separate calculation of its harmonic spectrum, by frozen waves, found no imaginary mode at its own wavevectors."]}, "run_times": {"this_property": ["r²SCAN DFPT Γ-point phonons, permittivity and Born charges with their ground state (10 atoms, 168 k-points, further k-points of its own for the field's response): 17 s on 16 vCPUs (AMD EPYC).", "r²SCAN DFPT Raman tensors and χ⁽²⁾ with their ground state (10 atoms, 160 k-points, 420-point k-mesh for the density and further k-points of its own for the field's response): 23 s on 16 vCPUs (AMD EPYC).", "Together these used 11 vCPU-minutes."]}}